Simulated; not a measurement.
{"formula": "KZnF3", "space_group": "Pm-3m", "property": "the elastic constants, and the bulk, shear and Young's moduli", "method": {"name": "small strains, starting from the crystal as relaxed in revPBE", "program": "our DFT code", "run_in": "revPBE", "as_run": ["Our DFT code strained the relaxed crystal, in revPBE."], "in_general": "The cell is strained slightly along each independent direction, its atoms are relaxed, and the elastic constants are read from the stresses, in the ground state's own method and magnetic order. The moduli are Hill's means for a dense polycrystal at 0 K. They say how a perfect crystal gives at first, and nothing of when it yields or breaks. Our DFT code, VASP or ABINIT gives the forces and stresses, and our own scripts fit the constants to them. Outside our DFT code they also relax the atoms, and they correct VASP's stress for its cutoff."}, "notes": ["Our DFT code strained the relaxed crystal, in revPBE."], "values": {"bulk_modulus_in_GPa": 61, "shear_modulus_in_GPa": 30, "Young's_modulus_in_GPa": 77}, "structure": {"cell": {"a": 4.19}, "sites": [["K", "1a", 0, 0, 0], ["Zn", "1b", 0.5, 0.5, 0.5], ["F", "3c", 0, 0.5, 0.5]], "relaxed_in": "revPBE", "starting_structure": "a measured one from the Crystallography Open Database"}, "notes_on_the_results": {"notes": ["Elastic constants in GPa (atoms relaxed under strains of about 1%): C₁₁ = 98.4, C₁₂ = 41.9, C₄₄ = 31.0.", "A polycrystal, by Hill's mean: bulk modulus 60.7 GPa, shear modulus 29.9 GPa, Young's modulus 77.0 GPa, Poisson's ratio 0.29."]}, "run_times": {"this_calculation": ["Our DFT code, revPBE relaxation in a fixed cell for the elastic constants, 2 runs (5 atoms, 256 k-points, 1 step): 2 to 3 s each on 4 vCPUs."]}}